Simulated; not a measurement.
{"material": "amorphous Nb₁₂Ba₉Te₇₉ oxide", "family": "optical oxide films and glasses", "design": {"base": "Te", "second": "Ba", "second_percent": 9, "third": "Nb", "third_percent": 12, "fourth": null, "fourth_percent": 0}, "nominal_atomic_percent": {"Ba": 3.03, "Nb": 4.04, "O": 66.33, "Te": 26.6}, "method": "One cell of this glass, which learned potentials quenched from the melt and DFT then relaxed. One cell's values scatter about the glass's. Springs kept the hot anions from pairing. So fast a quench leaves more disorder than a real glass has, and the composition may really crystallise or unmix. VASP then calculated the cells in r²SCAN+rVV10 at one k-point, without spin. A cell counts as relaxed if no force is over 0.15 eV/Å. A learned potential proposes how the ions follow a strain or a field, and directions in which it slides are pinned. That can leave one cell's modulus a fifth too high. The moduli are Voigt's averages, an upper bound. Neighbours are counted within 1.32 times the cation's usual distance to its three nearest anions, and their means are over the cations. The mean bond length averages each kind of bond's median. The formation energy is from the elements' crystals and molecules, whose runs had their own cutoff and k-meshes, with no correction. The electrons' responses are plain r²SCAN's. The spectrum is of independent electrons on a finer mesh, with the empty bands raised by HSE06's shift. Tauc's line is fitted where α is 30,000 to 200,000 per cm, and no gap is given where it ends well below the cells' lowest transitions. The index is at 633 nm, from ε∞ in a finite field, with that spectrum's dispersion.", "check_against_measurements": {"summary": "Against measurements on dense films and bulk glasses of oxides and oxynitrides, this method's mean error, and its root-mean-square error in a change, were: density 1% low and 5% (45 cases); Young's modulus 18% low and 21% (29 cases); index 1% high and 3% (34 cases); dielectric constant κ 3% low and 37% (76 cases); Tauc gap 13% low and 23% (31 cases, and 1 with no value). Over amorphous materials of all sorts, they were 1% high and 2% for 50 bond lengths, and 1% high and 13% for 53 coordination numbers. No formation energy or thermal conductivity was compared.", "properties": {"density": {"bar": "met", "least_change_taken_as_resolved": "12%"}, "Young's modulus": {"bar": "missed, with an error in a change of 21% (23% among films), against a bar of 11% and 64% for predicting no change", "least_change_taken_as_resolved": "26%"}, "refractive index": {"bar": "missed, with an error in a change of 4.1% among films, against a bar of 3.5% and 19% for predicting no change", "least_change_taken_as_resolved": "7%"}, "dielectric constant κ": {"bar": "missed, with an error in a change of 37% (45% among films), against a bar of 15% and 90% for predicting no change", "least_change_taken_as_resolved": "57%"}, "Tauc gap": {"bar": "missed, with an error in a change of 23%, against a bar of 9% and 39% for predicting no change", "least_change_taken_as_resolved": "26%"}, "mean bond length": {"bar": "missed, with an error in a change of 2.7% among films, against a bar of 2% and 22% for predicting no change", "least_change_taken_as_resolved": "4%"}, "mean coordination number": {"bar": "missed, with an error in a change of 13% (15% among films), against a bar of 10% and 69% for predicting no change", "least_change_taken_as_resolved": "17%"}}}, "atoms_in_the_cell": {"Ba": 3, "Nb": 4, "O": 67, "Te": 27}, "density_g_per_cm3": 5.408, "youngs_modulus_gpa": 45.857, "mean_coordination": 4.559, "mean_bond_length_angstrom": 2.086, "formation_energy_ev_per_atom": -1.512, "bulk_modulus_gpa": 33.982, "shear_modulus_gpa": 17.982, "failures": [], "structure_from_the_learned_potential": {"cubic_cell_side_angstrom": 11.663, "positions_angstrom": {"Ba": [[3.401, 11.04, 6.493], [6.62, 7.733, 5.696], [10.888, 9.821, 0.556]], "Nb": [[5.731, 1.925, 8.282], [3.442, 8.28, 0.871], [7.108, 8.07, 1.041], [1.029, 6.748, 10.114]], "O": [[10.533, 8.62, 7.096], [3.369, 2.783, 2.555], [9.17, 7.594, 4.881], [9.185, 1.368, 2.787], [11.343, 6.286, 8.628], [7.137, 10.273, 5.221], [6.219, 0.473, 7.024], [5.402, 3.64, 4.533], [4.079, 6.771, 5.294], [2.362, 0.27, 1.268], [10.019, 10.227, 4.835], [0.163, 10.864, 2.951], [0.778, 4.035, 3.084], [10.043, 2.228, 10.3], [4.256, 9.957, 2.043], [9.233, 7.921, 1.24], [4.316, 3.164, 7.055], [1.053, 4.266, 7.053], [0.889, 10.696, 5.63], [4.64, 9.471, 4.704], [8.848, 5.626, 8.006], [9.129, 5.843, 10.718], [1.896, 11.251, 9.328], [6.835, 1.434, 9.656], [7.165, 4.084, 0.174], [6.859, 6.124, 9.481], [1.601, 6.396, 4.327], [8.708, 0.973, 5.601], [1.979, 4.1, 0.676], [6.109, 2.417, 1.909], [2.378, 7.1, 11.599], [2.257, 7.64, 8.913], [3.396, 9.521, 11.068], [2.048, 1.697, 6.428], [6.887, 3.103, 7.069], [1.754, 9.228, 1.639], [10.956, 0.895, 0.84], [0.254, 1.994, 8.381], [4.555, 4.979, 0.391], [11.15, 6.561, 2.621], [5.555, 3.75, 9.425], [7.988, 3.949, 2.761], [7.291, 6.267, 1.633], [10.684, 11.043, 8.437], [11.571, 8.717, 9.831], [7.061, 10.101, 1.074], [7.061, 8.611, 8.173], [1.659, 5.107, 9.86], [3.605, 7.281, 2.582], [4.089, 2.137, 0.015], [1.404, 1.276, 3.866], [4.386, 10.119, 8.72], [7.606, 5.36, 5.316], [6.598, 10.441, 9.958], [7.59, 8.124, 10.882], [1.168, 2.156, 10.945], [8.779, 0.051, 11.449], [2.25, 8.233, 6.387], [5.291, 7.868, 0.532], [10.608, 5.52, 5.934], [4.749, 7.656, 7.738], [11.417, 6.744, 11.657], [10.846, 3.472, 0.945], [9.406, 3.314, 4.871], [6.581, 8.537, 3.015], [4.084, 1.12, 8.68], [4.007, 0.963, 4.441]], "Te": [[2.826, 2.42, 4.552], [6.297, 4.502, 1.909], [11.401, 0.113, 4.64], [1.981, 2.876, 7.915], [9.897, 6.142, 0.979], [2.917, 7.909, 4.322], [3.432, 3.924, 11.054], [5.617, 8.675, 9.376], [0.88, 2.544, 1.259], [10.763, 8.497, 5.179], [3.571, 11.245, 10.138], [4.454, 1.462, 1.778], [6.908, 11.552, 11.418], [5.669, 4.323, 6.218], [9.454, 2.023, 0.578], [8.051, 2.218, 4.02], [0.224, 9.649, 8.193], [8.608, 7.126, 9.338], [7.303, 4.276, 9.932], [7.891, 11.264, 6.592], [9.265, 5.26, 4.481], [2.183, 10.771, 2.723], [1.24, 5.753, 2.54], [3.096, 6.827, 7.334], [11.538, 1.021, 9.982], [5.736, 10.2, 3.327], [10.646, 4.788, 7.706]]}}, "structure_relaxed_by_dft": {"cubic_cell_side_angstrom": 11.763, "positions_angstrom": {"Ba": [[3.411, 11.091, 6.555], [6.669, 7.746, 5.777], [10.977, 9.962, 0.624]], "Nb": [[5.787, 1.911, 8.314], [3.506, 8.45, 0.91], [7.172, 8.128, 1.064], [1.107, 6.849, 10.257]], "O": [[10.679, 8.716, 7.22], [3.366, 2.779, 2.627], [9.304, 7.662, 5.054], [9.182, 1.472, 2.68], [11.604, 6.284, 8.701], [7.147, 10.286, 5.321], [6.292, 0.481, 7.029], [5.494, 3.655, 4.584], [4.08, 6.815, 5.342], [2.411, 0.319, 1.367], [10.126, 10.316, 4.95], [0.177, 10.967, 3.023], [0.735, 4.157, 2.948], [10.168, 2.142, 10.342], [4.295, 10.063, 2.123], [9.327, 7.971, 1.136], [4.355, 3.162, 7.087], [1.043, 4.222, 7.169], [0.881, 10.828, 5.705], [4.666, 9.501, 4.742], [9.033, 5.725, 8.125], [9.162, 5.9, 10.836], [1.999, 11.324, 9.443], [6.817, 1.38, 9.711], [7.126, 4.142, 0.117], [6.937, 6.117, 9.504], [1.604, 6.453, 4.277], [8.682, 0.926, 5.434], [1.984, 4.164, 0.641], [6.105, 2.503, 1.922], [2.323, 7.347, 11.719], [2.292, 7.776, 8.995], [3.535, 9.694, 11.207], [2.066, 1.688, 6.487], [6.934, 3.118, 7.116], [1.788, 9.399, 1.663], [11.021, 0.904, 0.823], [0.32, 1.893, 8.475], [4.469, 5.137, 0.19], [11.263, 6.69, 2.555], [5.62, 3.757, 9.447], [7.98, 4.047, 2.73], [7.332, 6.329, 1.642], [10.789, 11.053, 8.697], [11.738, 8.737, 9.972], [7.197, 10.159, 1.1], [7.116, 8.596, 8.299], [1.941, 5.258, 9.972], [3.597, 7.401, 2.6], [4.077, 2.191, 0.072], [1.366, 1.322, 3.94], [4.48, 10.202, 8.807], [7.736, 5.396, 5.415], [6.678, 10.44, 10.107], [7.541, 8.086, 10.978], [1.143, 2.249, 11.045], [8.84, 0.035, 11.535], [2.258, 8.289, 6.438], [5.333, 7.988, 0.59], [10.719, 5.463, 6.036], [4.759, 7.768, 7.793], [11.523, 6.586, 11.69], [10.902, 3.494, 0.893], [9.45, 3.333, 4.797], [6.627, 8.602, 3.054], [4.128, 1.083, 8.689], [3.988, 0.943, 4.503]], "Te": [[2.836, 2.403, 4.595], [6.329, 4.558, 1.853], [11.506, 0.119, 4.693], [1.99, 2.826, 7.981], [9.967, 6.182, 0.949], [2.94, 7.946, 4.371], [3.393, 3.975, 11.053], [5.645, 8.73, 9.465], [0.867, 2.689, 1.28], [10.876, 8.597, 5.307], [3.685, 11.374, 10.194], [4.467, 1.503, 1.784], [6.985, 11.574, 11.547], [5.693, 4.315, 6.277], [9.537, 2.014, 0.522], [8.056, 2.303, 3.931], [0.245, 9.717, 8.355], [8.639, 7.183, 9.46], [7.338, 4.286, 9.985], [7.951, 11.394, 6.561], [9.383, 5.298, 4.601], [2.205, 10.894, 2.783], [1.24, 5.895, 2.473], [3.1, 6.937, 7.442], [11.708, 1.012, 10.136], [5.779, 10.248, 3.408], [10.784, 4.831, 7.853]]}}, "run_times": ["melt and quench on the learned potential PET-MAD-S 1.6 (with VASP's single points, to correct its pressure), 6 runs (98 to 101 atoms): 6,973 to 12,409 s each on 4 vCPUs (AMD EPYC).", "r²SCAN+rVV10 relaxation in VASP, 6 runs (98 to 101 atoms): 706 to 3,034 s each on 16 vCPUs (AMD EPYC, Intel Xeon).", "r²SCAN response to a field in VASP, 4 runs (98 to 101 atoms): 1,636 to 2,931 s each on 16 vCPUs (AMD EPYC, Intel Xeon).", "r²SCAN+rVV10 force constants in VASP, 4 runs (98 to 101 atoms): 623 to 1,157 s each on 16 vCPUs (AMD EPYC, Intel Xeon).", "r²SCAN+rVV10 elastic constants in VASP, 6 runs (98 to 101 atoms): 1,103 to 2,515 s each on 16 vCPUs (AMD EPYC, Intel Xeon).", "HSE06 levels in VASP, 4 runs (98 to 101 atoms): 188 to 387 s each on 16 vCPUs (AMD EPYC, Intel Xeon).", "r²SCAN optical spectrum in VASP, 4 runs (98 to 101 atoms): 704 to 1,619 s each on 16 vCPUs (AMD EPYC)."]}